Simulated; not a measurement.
{"material": "amorphous Hf₉₁Ta₉ oxide", "family": "amorphous high-κ oxides", "design": {"base": "Hf", "second": "Ta", "second_percent": 9, "third": null, "third_percent": 0, "fourth": null, "fourth_percent": 0, "nitrogen": 0}, "nominal_atomic_percent": {"Hf": 29.89, "O": 67.16, "Ta": 2.96}, "method": "One cell of this glass, which learned potentials quenched from the melt and DFT then relaxed. One cell's values scatter about the glass's. Springs kept the hot anions from pairing. So fast a quench leaves more disorder than a real glass has, and the composition may really crystallise or unmix. VASP then calculated the cells in r²SCAN+rVV10 at one k-point, without spin. A cell counts as relaxed if no force is over 0.15 eV/Å. A learned potential proposes how the ions follow a strain or a field, and directions in which it slides are pinned. That can leave one cell's modulus a fifth too high. The moduli are Voigt's averages, an upper bound. Neighbours are counted within 1.32 times the cation's usual distance to its three nearest anions, and their means are over the cations. The mean bond length averages each kind of bond's median. The formation energy is from the elements' crystals and molecules, whose runs had their own cutoff and k-meshes, with no correction. The electrons' responses are plain r²SCAN's. The spectrum is of independent electrons on a finer mesh, with the empty bands raised by HSE06's shift. Tauc's line is fitted where α is 30,000 to 200,000 per cm, and no gap is given where it ends well below the cells' lowest transitions. The index is at 633 nm, from ε∞ in a finite field, with that spectrum's dispersion.", "check_against_measurements": {"summary": "Against measurements on dense films and bulk glasses of oxides and oxynitrides, this method's mean error, and its root-mean-square error in a change, were: density 1% low and 5% (45 cases); Young's modulus 18% low and 21% (29 cases); index 1% high and 3% (34 cases); dielectric constant κ 3% low and 37% (76 cases); Tauc gap 13% low and 23% (31 cases, and 1 with no value). Over amorphous materials of all sorts, they were 1% high and 2% for 50 bond lengths, and 1% high and 13% for 53 coordination numbers. No formation energy or thermal conductivity was compared.", "properties": {"density": {"bar": "met", "least_change_taken_as_resolved": "12%"}, "Young's modulus": {"bar": "missed, with an error in a change of 21% (23% among films), against a bar of 11% and 64% for predicting no change", "least_change_taken_as_resolved": "26%"}, "refractive index": {"bar": "missed, with an error in a change of 4.1% among films, against a bar of 3.5% and 19% for predicting no change", "least_change_taken_as_resolved": "7%"}, "dielectric constant κ": {"bar": "missed, with an error in a change of 37% (45% among films), against a bar of 15% and 90% for predicting no change", "least_change_taken_as_resolved": "57%"}, "Tauc gap": {"bar": "missed, with an error in a change of 23%, against a bar of 9% and 39% for predicting no change", "least_change_taken_as_resolved": "26%"}, "mean bond length": {"bar": "missed, with an error in a change of 2.7% among films, against a bar of 2% and 22% for predicting no change", "least_change_taken_as_resolved": "4%"}, "mean coordination number": {"bar": "missed, with an error in a change of 13% (15% among films), against a bar of 10% and 69% for predicting no change", "least_change_taken_as_resolved": "17%"}}}, "atoms_in_the_cell": {"Hf": 29, "O": 68, "Ta": 4}, "density_g_per_cm3": 9.389, "youngs_modulus_gpa": 152.886, "mean_coordination": 6.545, "mean_bond_length_angstrom": 2.103, "formation_energy_ev_per_atom": -3.636, "static_dielectric_constant": 20.171, "refractive_index": 2.113, "tauc_gap_ev": 5.176, "bulk_modulus_gpa": 136.098, "shear_modulus_gpa": 58.23, "electronic_dielectric_constant": 4.326, "hse06_gap_between_levels_at_gamma_ev": 4.924, "failures": [], "structure_from_the_learned_potential": {"cubic_cell_side_angstrom": 10.747, "positions_angstrom": {"Hf": [[5.757, 0.086, 8.637], [2.094, 1.847, 5.434], [4.126, 0.326, 0.913], [6.181, 5.077, 7.23], [10.286, 5.696, 6.538], [8.266, 2.483, 7.508], [9.076, 8.252, 1.33], [10.433, 0.811, 2.282], [10.362, 8.286, 4.386], [6.904, 1.975, 2.551], [3.156, 4.219, 8.336], [6.087, 3.067, 10.109], [4.963, 9.844, 5.758], [0.903, 1.518, 9.365], [10.311, 10.661, 6.93], [3.867, 3.066, 2.717], [1.481, 5.207, 3.203], [10.575, 8.33, 9.292], [9.698, 2.88, 4.8], [7.634, 7.932, 6.682], [2.793, 9.602, 8.995], [8.348, 5.684, 9.366], [8.851, 4.165, 1.461], [6.305, 8.138, 10.011], [6.616, 6.093, 1.973], [5.118, 2.469, 5.935], [0.63, 5.208, 10.506], [3.758, 5.579, 0.613], [8.568, 0.617, 10.431]], "O": [[4.378, 4.185, 10.063], [10.665, 4.672, 4.586], [9.757, 9.61, 10.554], [7.802, 2.376, 0.599], [9.755, 3.707, 6.777], [10.672, 1.482, 0.455], [4.913, 1.332, 9.994], [1.452, 3.427, 9.402], [9.081, 1.299, 6.026], [2.518, 6.689, 1.802], [6.4, 6.458, 8.804], [7.356, 0.494, 3.858], [7.192, 1.557, 8.978], [3.956, 10.289, 7.571], [2.465, 0.55, 10.119], [9.66, 1.229, 8.719], [7.139, 10.055, 9.986], [9.134, 7.132, 5.429], [6.916, 9.19, 5.304], [0.116, 4.654, 1.705], [4.757, 5.265, 2.734], [4.583, 9.429, 10.051], [3.067, 9.45, 1.71], [1.688, 8.583, 10.407], [2.411, 3.444, 4.12], [5.412, 2.412, 3.908], [8.646, 6.27, 1.84], [0.772, 10.089, 8.529], [5.144, 3.383, 7.915], [7.428, 3.996, 8.644], [10.423, 6.259, 8.742], [3.024, 1.4, 2.132], [6.015, 0.794, 6.692], [2.587, 4.234, 1.62], [0.61, 7.19, 3.083], [5.292, 6.844, 0.529], [6.257, 6.635, 5.927], [9.343, 8.932, 7.612], [3.744, 0.828, 5.267], [7.287, 4.217, 2.753], [4.975, 9.689, 3.785], [7.113, 3.318, 6.102], [8.674, 8.728, 3.307], [8.368, 7.59, 10.07], [5.966, 0.189, 1.78], [9.59, 4.307, 10.253], [0.393, 1.689, 4.15], [8.321, 5.937, 7.326], [0.266, 9.571, 2.318], [5.342, 2.75, 1.325], [5.065, 4.583, 5.372], [2.445, 5.802, 9.86], [7.14, 4.892, 0.244], [3.149, 2.958, 6.681], [6.07, 7.313, 3.494], [6.267, 8.929, 7.888], [1.033, 1.397, 7.104], [9.108, 2.496, 2.871], [10.735, 7.169, 0.439], [2.873, 6.088, 4.575], [4.063, 5.808, 7.444], [1.593, 5.208, 7.128], [4.041, 7.932, 5.695], [2.182, 7.98, 7.939], [8.703, 0.121, 1.7], [0.809, 7.218, 5.816], [7.035, 8.436, 1.385], [0.253, 9.935, 5.269]], "Ta": [[4.839, 6.271, 4.555], [2.559, 6.81, 6.55], [1.633, 8.339, 1.542], [6.756, 9.591, 3.201]]}}, "structure_relaxed_by_dft": {"cubic_cell_side_angstrom": 10.732, "positions_angstrom": {"Hf": [[5.751, 0.092, 8.628], [2.07, 1.843, 5.435], [4.107, 0.29, 0.91], [6.184, 5.069, 7.202], [10.277, 5.684, 6.52], [8.255, 2.471, 7.513], [9.069, 8.234, 1.329], [10.417, 0.821, 2.308], [10.369, 8.294, 4.383], [6.877, 1.984, 2.547], [3.154, 4.216, 8.306], [6.081, 3.065, 10.095], [4.966, 9.832, 5.756], [0.902, 1.507, 9.369], [10.303, 10.652, 6.936], [3.833, 3.041, 2.687], [1.467, 5.183, 3.196], [10.582, 8.305, 9.275], [9.61, 2.894, 4.805], [7.63, 7.916, 6.677], [2.787, 9.585, 8.979], [8.347, 5.675, 9.349], [8.839, 4.151, 1.46], [6.306, 8.132, 9.987], [6.608, 6.09, 1.97], [5.108, 2.463, 5.911], [0.655, 5.17, 10.495], [3.76, 5.573, 0.593], [8.56, 0.607, 10.431]], "O": [[4.375, 4.187, 10.023], [10.617, 4.672, 4.578], [9.744, 9.589, 10.538], [7.781, 2.374, 0.601], [9.752, 3.698, 6.782], [10.652, 1.476, 0.468], [4.911, 1.325, 9.995], [1.467, 3.423, 9.391], [9.073, 1.288, 6.038], [2.492, 6.639, 1.792], [6.405, 6.459, 8.764], [7.359, 0.521, 3.866], [7.181, 1.559, 8.979], [3.955, 10.279, 7.56], [2.477, 0.545, 10.112], [9.644, 1.234, 8.718], [7.133, 10.039, 9.974], [9.124, 7.155, 5.429], [6.918, 9.182, 5.303], [0.116, 4.63, 1.708], [4.748, 5.254, 2.721], [4.576, 9.413, 10.036], [3.077, 9.392, 1.713], [1.689, 8.573, 10.395], [2.383, 3.442, 4.099], [5.378, 2.406, 3.89], [8.639, 6.253, 1.834], [0.772, 10.102, 8.546], [5.143, 3.373, 7.887], [7.417, 3.992, 8.629], [10.411, 6.242, 8.724], [2.988, 1.365, 2.123], [6.022, 0.794, 6.682], [2.577, 4.212, 1.577], [0.597, 7.171, 3.076], [5.295, 6.834, 0.515], [6.249, 6.629, 5.912], [9.34, 8.921, 7.609], [3.733, 0.831, 5.264], [7.274, 4.214, 2.759], [4.977, 9.681, 3.783], [7.138, 3.304, 6.063], [8.672, 8.723, 3.309], [8.353, 7.572, 10.065], [5.956, 0.201, 1.78], [9.585, 4.3, 10.241], [0.351, 1.711, 4.165], [8.315, 5.919, 7.301], [0.26, 9.556, 2.325], [5.319, 2.777, 1.318], [5.059, 4.56, 5.371], [2.449, 5.811, 9.824], [7.135, 4.884, 0.244], [3.143, 2.973, 6.646], [6.06, 7.308, 3.491], [6.261, 8.924, 7.879], [1.04, 1.406, 7.123], [9.081, 2.492, 2.855], [10.728, 7.15, 0.434], [2.868, 6.086, 4.558], [4.058, 5.814, 7.428], [1.589, 5.209, 7.107], [4.039, 7.921, 5.693], [2.109, 7.985, 7.924], [8.689, 0.116, 1.711], [0.813, 7.207, 5.777], [7.031, 8.43, 1.389], [0.296, 9.94, 5.278]], "Ta": [[4.831, 6.249, 4.542], [2.557, 6.818, 6.536], [1.613, 8.301, 1.545], [6.768, 9.59, 3.204]]}}, "run_times": ["melt and quench on the learned potential PET-MAD-S 1.6 (with VASP's single points, to correct its pressure), 6 runs (97 to 101 atoms): 7,076 to 10,209 s each on 4 vCPUs (AMD EPYC).", "r²SCAN+rVV10 relaxation in VASP, 6 runs (97 to 101 atoms): 351 to 631 s each on 16 vCPUs (AMD EPYC).", "r²SCAN response to a field in VASP, 4 runs (97 to 101 atoms): 852 to 1,841 s each on 16 vCPUs (AMD EPYC, Intel Xeon).", "r²SCAN+rVV10 force constants in VASP, 4 runs (97 to 101 atoms): 572 to 919 s each on 16 vCPUs (AMD EPYC).", "r²SCAN+rVV10 elastic constants in VASP, 6 runs (97 to 101 atoms): 888 to 3,008 s each on 16 vCPUs (AMD EPYC).", "HSE06 levels in VASP, 4 runs (97 to 101 atoms): 273 to 450 s each on 16 vCPUs (AMD EPYC).", "r²SCAN optical spectrum in VASP, 4 runs (97 to 101 atoms): 475 to 1,013 s each on 16 vCPUs (AMD EPYC)."]}